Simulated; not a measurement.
{"formula": "BaMg4Al", "space_group": "Pmma", "property": "orbital make-up of the electronic states", "method": {"name": "r²SCAN, with Löwdin's projections of the states", "program": "our DFT code", "known_error": "In our tests on 61 crystals, our DFT code and VASP agreed within 0.05 eV on a centre and 1 point on a share nine times in ten, but another choice of orbitals often changes a share by 10 to 60% of itself, and typically moves a centre by 0.1 eV, or by 0.3 for an early metal's d and 0.7 for a metal's p."}, "notes": ["Our DFT code projects the states on free atoms' orbitals, made orthogonal by Löwdin's method, and our own script averages over energy, so counts and shares are approximate.", "A shell's centre is the mean energy of the middle 80% of its filled states, over all its element's atoms, and its marks are the means around their 10% and 90% points. Its count includes its share of the bonds, so a formally empty shell has one too.", "Energies are from the Fermi level, and states are counted down to −17 eV. A shell may have gaps between its marks, so its centre is a mean and needn't be a level. Weight in a distant band can pull a mark far out, and the centre too.", "Densities of states are of both spins, and are converged to about 5%, except beside narrow peaks and in dips. Those at the Fermi level are averaged over about 0.1 eV, so beside a steep edge they take in its tail.", "The empty d shell of Ba is projected on for the shares, and not for the counts.", "The d shell of Ba is wide enough to take in part of the neighbours' states, so its weight at the Fermi level can be too high.", "These states are calculated without spin–orbit coupling, which would split Ba 5p."], "caution": "Some of these results are doubtful; see the notes after them.", "values": {"filled_shells": {"Ba 5p": {"electrons_per_atom": 6.0, "centre_eV": -14.0, "lower_mark_eV": -14.1, "upper_mark_eV": -13.9}, "Al 3p": {"electrons_per_atom": 3.9, "centre_eV": -2.09, "lower_mark_eV": -4.3, "upper_mark_eV": -0.5}}, "states_at_the_fermi_level_per_eV_per_atom": 0.37, "mean_states_per_eV_per_atom_in_ranges_from_the_fermi_level": {"−1.5 to 0 eV": 0.53, "−0.3 to 0 eV": 0.41, "0 to 0.3 eV": 0.35, "0 to 1.5 eV": 0.51}, "shares_at_the_fermi_level_percent": {"Ba 5d": 37, "Al 3p": 17, "the rest": 46}, "states_at_the_fermi_level_per_eV_per_atom_of_its_element": {"Ba 5d": 0.82, "Al 3p": 0.37}}, "structure": {"cell": {"a": 8.629, "b": 4.668, "c": 8.343}, "sites": [["Ba", "2e", 0.25, 0, 0.3834], ["Mg", "2a", 0, 0, 0], ["Mg", "2f", 0.25, 0.5, 0.0369], ["Mg", "4j", 0.0639, 0.5, 0.7124], ["Al", "2e", 0.25, 0, 0.7948]], "relaxed_in": "r²SCAN", "starting_structure": "a calculated one from the Alexandria database"}, "ground_state": {"method": "r²SCAN", "program": "our DFT code", "energy_above_hull_meV_per_atom": 53, "magnetic_order": "none"}, "notes_on_the_results": {"notes": ["Within 1.5 eV of the Fermi level the density of states, per eV and atom and averaged over about 0.1 eV, is highest (0.82) at the upper end of that range. Within 1.5 eV of the Fermi level it is lowest (0.28) at +0.45 eV.", "The rest of the states lies in shells that aren't named, such as most elements' outer s, or in no orbital, as between the atoms. At the Fermi level it is so large that the named shells are a poor description. Most metals' empty p shells aren't projected on, so their neighbours' counts and shares take in part of that weight."]}, "run_times": {"this_property": ["Our DFT code, r²SCAN single point with density of states, 2 runs (12 atoms, 160 k-points, 896-point k-mesh for the density of states): 28 to 31 s each on 16 vCPUs (AMD EPYC).", "Of these, the runs added for the analysis of the shells (methods run: r²SCAN) used 7.5 vCPU-minutes.", "Of these, the runs added for the analysis of the Fermi level (methods run: r²SCAN) used 8.3 vCPU-minutes.", "A calculation may also rest on runs that weren't added for it."]}}